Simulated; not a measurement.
{"formula": "LaScZn2", "space_group": "P4/mmm", "property": "optical response and colour of a metal", "method": {"name": "r²SCAN", "program": "dft", "known_error": "In our tests on 21 metals, its reflectance near 633 nm missed the measured one by 4 percentage points in the median, but by 19 to 28 in copper, TiN and AuAl₂, and in an earlier test by 38 in VN."}, "notes": ["The spectrum is that of independent particles, without local fields or spin–orbit coupling. The free electrons' damping isn't calculated, but taken as 0.1 eV. The transitions between bands are smeared by 0.1 eV, and their lifetimes, which would smooth peaks and dips, are left out.", "A reflectance is a flat surface's at normal incidence, and the colour is that of its mirror reflection in daylight. They and ε are means over polarisations. The film is free-standing and has that mean ε, and the sunlight is AM1.5G. The sphere is far smaller than the wavelength, and a value for a range is a mean over photon energy. The dip is the lowest clear local minimum from 390 to 750 nm, and its place is only rough.", "These are the figures of the magnetic order that is given, and can change much with that order. The plasma energy and colour can be far off if the moments are false. r²SCAN misplaces the f levels of La, so the transitions from or to them are unreliable.", "The lowest plasmon is taken as the first energy at which ε₁ rises through zero with an ε₂ under 2, or under 5 if that zero is sharp. The strongest peak of energy loss can lie far higher. Over 8 eV ε₁ often grazes zero, so the plasmon can be many eV wide, and another zero could have counted. Its energy hasn't been tested against measurement."], "caution": "The crystal's structure or ground state is in some doubt; see the notes after the results.", "structure": {"cell": {"a": 3.493, "c": 7.264}, "sites": [["La", "1a", 0, 0, 0], ["Sc", "1b", 0, 0, 0.5], ["Zn", "2h", 0.5, 0.5, 0.3003]], "relaxed_in": "r²SCAN", "starting_structure": "a calculated one from the Alexandria database"}, "values": {"unscreened_plasma_energy_of_free_electrons_eV": 3.78, "least_unscreened_plasma_energy_over_polarisations_eV": 3.12, "polarisation_of_plasmon_and_onset": "across c", "lowest_plasmon_eV": 12.23, "interband_onset_eV": null, "reflectance_percent": {"450 nm": 62, "550 nm": 55, "633 nm": 54, "650 nm": 54}, "permittivity_at_633_nm": {"ε1": -0.24, "ε2": 20}, "dip_in_reflectance": {"wavelength_nm": 660, "reflectance_percent": 54}, "interband_ε2": {"0.5 eV": 46, "0.75 eV": 32, "1 eV": 28, "1.25 eV": 28, "1.5 eV": 23, "2 eV": 20, "3 eV": 9.0, "5 eV": 7.2}, "plasmonic_quality_−ε1/ε2_at_633_nm": 0.01, "colour_CIELAB": {"L*": 80, "a*": -1, "b*": -5, "C*": 5}, "sunlight_absorbed_by_an_opaque_piece_percent": 41, "daylight_through_a_10_nm_film_percent": 22, "width_of_hyperbolic_range_eV": 0.0, "absorption_of_a_small_sphere_in_water_um2_per_um3": {"400 to 700 nm": 18, "700 to 1350 nm": 5.8}, "mean_interband_ε2_from_800_to_2500_nm": 30}, "ground_state": {"method": "r²SCAN", "program": "dft", "energy_above_hull_meV_per_atom": 26, "magnetic_order": "ferromagnetic", "kind_of_order_is_decided_in_this_method": false}, "notes_on_the_results": {"notes": ["The free electrons' plasma energy is 3.78 eV (4.1 across c and 3.1 along c). The plasmon is given for light polarised across c, where the crystal conducts best. That polarisation's ε₁ first rises through zero at 1.02 eV, but with an ε₂ of 26 that is too damped to count as a plasmon. The lowest zero that is sharp, or has little loss, is the plasmon at 12.23 eV. By axis, the lowest plasmons are: none under 8 eV (a zero at 1.02 eV is too damped) across c and 4.74 eV (a zero at 0.59 eV is too damped) along c.", "Up to 8 eV, the mean ε₂ of the transitions between bands has a local peak of 7.8 at 5.9 eV. For light polarised across c, the ε₂ of the transitions between bands is already over 1 at 0.3 eV, the lowest energy that is looked at, so no onset is given. A clear window, in which it stays under 1 just above the plasmon, is looked for only where the plasmon lies under 5 eV.", "At 633 nm, by axis, ε is −1.6 + 21i across c and 2.5 + 18i along c. Depending on the polarisation, it reflects 56% across c and 49% along c, a contrast of 7 points.", "Between 0.5 and 5 eV, a small sphere of it in water absorbs with its most prominent peak at 4.40 eV, where its cross-section for each volume is 69 μm² per μm³ and ε is −2.1 + 4.2i for the polarisation that absorbs most. The sphere's plasmon needs ε₁ near −3.5 and a small ε₂.", "From 1.80 eV to 2.29 eV, ε₁ is negative for one polarisation and positive for another, and that is the widest of several such stretches. But to count as hyperbolic it has to be larger in size than ε₂ in both, and no such range is 0.05 eV wide. Within that stretch it comes nearest at 2.14 eV, where ε is −2.0 + 20i across c and 2.1 + 20i along c.", "The remaining notes are on the crystal's structure and ground state.", "The magnetic order is undecided, since the lowest states are too close to rank with confidence. DFT often gives a metal weak moments that the real one lacks, so this one's may not be real."]}, "run_times": {"this_property": ["r²SCAN single point with independent-particle optics (4 atoms, 2,352 k-points, 1,176-point k-mesh for the optics, 68 bands, k·p interpolation between the k-points, spin-polarised): 75 s on 4 vCPUs (AMD EPYC)."]}}